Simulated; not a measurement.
{"formula": "CdF2", "space_group": "Fm-3m", "property": "the electronic and static permittivities, Born charges and optical vibrations at Γ", "method": {"name": "the dielectric response, starting from the crystal as relaxed in LDA", "program": "our DFT code", "run_in": "LDA", "as_run": ["Our DFT code calculated the response to a field and the vibrations at Γ by perturbation theory in LDA, for the relaxed crystal."], "by_quantity": ["birefringence: LDA, of the electrons alone, at long wavelengths; in size", "refractive index: LDA, of the electrons alone, at long wavelengths"], "in_general": "Perturbation theory gives the electronic permittivity and, except in most magnets, the Born charges. Where it can't take the ground state's functional, another stands in. Harmonic vibrations give the ions' part. Against measurements, r²SCAN's electronic permittivity was typically 5% off (HSE06's 2%), at worst 31% high or 66% low, and the top frequency 3%. Across 120 crystals, r²SCAN's static permittivity was typically 4% off below 20, and 21% above. Our DFT code gives the electrons' response and force constants. A repeat uses VASP. Our own scripts take slopes where runs give only forces or Berry phases, impose symmetry and sum rules, find the modes, and apply Gonze and Lee's formulas."}, "notes": ["Our DFT code calculated the response to a field and the vibrations at Γ by perturbation theory in LDA, for the relaxed crystal."], "structure": {"cell": {"a": 5.297}, "sites": [["Cd", "4a", 0, 0, 0], ["F", "8c", 0.25, 0.25, 0.25]], "relaxed_in": "LDA", "starting_structure": "a measured one from the Crystallography Open Database"}, "values": {"electronic_permittivity": 2.94, "static_permittivity": 7.9, "refractive_index": 1.713, "birefringence": 0, "lowest_optical_vibration_at_Γ_in_cm⁻¹": 237, "highest_vibration_at_Γ_without_the_longitudinal_shift_in_cm⁻¹": 319, "highest_vibration_at_Γ_with_the_longitudinal_shift_in_cm⁻¹": 390}, "notes_on_the_results": {"notes": ["Electronic permittivity ε∞, with the ions held: 2.94. Well below the gap and above the vibrations, the mean gives a refractive index of 1.713.", "Born charges in e, as means over directions: Cd +2.46, F −1.23.", "Static permittivity, with the ions free and the cell held: 7.93. The ions' part comes from the vibration at 237 cm⁻¹, whose kinetic energy is 75% F and 25% Cd.", "Optical vibrations at Γ, without the longitudinal shift, in cm⁻¹: 237* (×3), 319 (×3). Those marked * are infrared-active. The lowest one's kinetic energy is 75% F and 25% Cd, and the highest one's 100% F. With the field that a long polar wave brings, the highest frequency in any direction is 390 cm⁻¹, and that vibration's kinetic energy is 75% F and 25% Cd."]}, "run_times": {"this_calculation": ["Our DFT code, LDA DFPT Γ-point phonons, permittivity and Born charges with their ground state (3 atoms, 6×6×6 k-mesh, 6×6×6 k-mesh for the field's response in a reduced basis): 8 s on 4 vCPUs (Intel Xeon)."]}}